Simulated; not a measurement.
{"film": "TiAl", "face": "γ-TiAl(110)", "precursor": "TiBr4", "co_reactants": ["AlI3", "H2"], "about": "A calculated cycle of thermal atomic layer deposition (ALD), in growth on one face of the film itself, so it says nothing of nucleation on another material. Its values are calculated, and use a measurement only where they say so. The precursor and the process may never have been tried, and volatility wasn't calculated. * marks an adsorbed species, (g) a gas and (s) a solid. Formulas show which atoms are joined, and no multiple bonds.", "caveat": "In rev-vdW-DF2's tests of this slab with Cl, CO and an adatom, a finer k-mesh than the energies' moved an energy of adsorption by up to 0.02 eV (1.3%), a wider cell (where the site was the same) by 0.02 eV (1.4%), and more held layers by 0.09 eV (6.0%), where the percentages are of those energies' mean size. The film is taken to be this form of the crystal, though it may grow in another, or be amorphous. The clean slab has no moment in rev-vdW-DF2, but r²SCAN+rVV10 has a magnetic state that is 5 meV an atom lower, which isn't used.", "series": ["Thermal ALD on γ-TiAl(110) with AlI3 and then H2, in which the metal's precursor changes", "Thermal ALD on γ-TiAl(110) from TiBr4, in which the co-reactant changes", "Thermal ALD from TiBr4 and AlI3 and then H2, in which the film or its face changes"], "conditions": "TiBr4 at 10 Pa for 2 s, then AlI3 at 100 Pa for 10 s, then H2 at 100 Pa for 10 s, each followed by 5 s in vacuum. Single AlI3 units are in equilibrium with larger molecules, which are taken to land as such units with no barrier.", "method": {"slab": "The slab was cut from the crystal at rev-vdW-DF2's lattice (a = 2.808, c = 4.064 Å), and is 8.4 Å thick, with its lowest 57% of atoms held and Al outermost. Its indices are those of the usual four-atom cell, whose a is √2 times that one. In rev-vdW-DF2 it had the lowest surface energy, by only 1 to 3%, of 8 endings of 5 low-index faces that aren't polar, each in its smallest cell, at chemical potentials midway between those of the film's equilibria with its two neighbouring solids.", "dft": "Plane-wave PAW DFT in our DFT code. Each adsorbed fragment and each step was calculated alone on a slab about 11 to 14 Å wide. Learned potentials proposed poses and paths, and rev-vdW-DF2 gave the structures and the adsorbates' harmonic vibrations. r²SCAN+rVV10, optB88-vdW and RPBE are single points on those. optB88-vdW is close kin to rev-vdW-DF2, so their agreement shows little. RPBE has no dispersion, and can leave a molecule unbound on those structures, which acts as a false barrier to its landing, so its kinetics means little for bulky precursors. r²SCAN+rVV10 would make this slab a magnet, so for states with a moment it ran without spin, and rev-vdW-DF2's change with spin was added. ", "network": "The steps were listed by rule: the loss of each ligand, the scissions of small fragments, chosen transfers of H and of ligands, and the ways to volatile products. A step outside that list may be faster. A metal complex or silane that any of our cycles doses is taken only in the pose in which it lands, even where a step makes it on the face. Some have a form that is lower by 0.2 to about 2 eV, so such a step can be far too slow. The co-reactant by itself runs on all this cycle's steps, which depend on the precursor's ligands, so its own deposit, and whether growth counts as self-limited, can differ greatly between cycles on one face.", "rates": "Harmonic transition-state theory, on the adsorbates' own modes less a saddle's lowest, with those under 50 cm⁻¹ raised to that, and ideal gases with their full entropy. There's no tunnelling, and equivalent paths count once. Diffusion and a molecule's landing in its adsorbed state are assumed to have no barrier. An atom joins or leaves a solid, with no barrier, as a bare adatom. On a flat face a lone one usually lies well above the solid, so the last ligand may leave more easily at a real step or island. A metal atom can also do so with one of the face's O, as at a kink, and in a further run with one halogen. Either can give etching, which may or may not be real. Where DFT's layers of a compound film's own elements, or of Al or Zn, gather into islands, atoms also pass straight between those and the solids, which can speed etching as well as growth, though a step's values are a lone adatom's. Other atoms first have to leave theirs.", "simulation": "Our own mean-field rate equations, with 15 sites a nm² and nothing fitted to measurements, ran from the clean face for up to 100 cycles. Residues can go on building up for thousands, so even a growth that isn't marked as still changing may later fall, or stop. By-products never return, one with a metal, Si or B but no C or H leaves no faster than its vapour pressure in that functional allows (where it isn't also a reactant, and the calculated solids and 100 Pa of O2 can make it up; RPBE's is often many powers of ten above the others', and can give false etching), and the face keeps its structure. In a cycle, residues stay on top and block the face, and a solid that their chemical potentials favour is only noted. The precursor was also run by itself, on the steps that all its cycles on this face share, and once more with its metal's carbides, nitrides, oxides and phosphides free to grow and one atomic layer of the film within reach. Any carbon of its own can also become graphite, with no barrier, in a third such run, and in no other. In those three its own O, and its N except on a nitride, are crowded as its other fragments are. No other solid has a surface of its own, so the model can miss the growth of an oxide that ends a real window. The cycles ended sooner only where they repeated exactly, or were very slow to integrate. Any others are marked as still changing if their deposit varied by over 5% plus 0.005 atoms a nm² in the last 30, unless they swing. A swing's mean can depend on the time steps. The metal and each calculated compound of the film's two elements can grow, with no barrier to nucleation or to mixing, though a bare metal atom reaches a compound only through its pure solid, and one atomic layer of the earlier film can react in each cycle, or in the whole of a reactant's run by itself. Many windows rest on that depth. Bare foreign adatoms that are under 1e-20 a site name no solid, unless the face also holds islands of them, or bare carbon chains. A gas whose solids weren't calculated is assumed to have another halide's vapour pressure: TiI3 takes TiBr3's and TiI4 takes TiBr4's. In rev-vdW-DF2 at 300 °C, 37 pairs of one metal's like chlorides, bromides and iodides, of which at least one was under 100 Pa, differed by a mean 0.8 powers of ten (6% of the free energy of vaporisation), and Mo's and Rh's fluorides by up to 4.", "crowding": "A fragment's binding weakens as in DFT's layers of it, or of one with the same two or more atoms other than H, and steeply beyond the densest, which a small cell can make too sharp for a large ligand. Any other, and NH3, is raised by the layer's spreading pressure times its van der Waals footprint, and if it's volatile by at most its binding. Any attraction in DFT's layers is left out, unless single atoms gather into islands. A gas with a calculated vapour pressure counts as volatile above 1e-4 Pa, a sharp switch that can itself start or stop the growth. Only this cycle's own layers lend their curves, so another cycle on this face may crowd the same fragment differently. A molecule that may lie on top of the layer takes almost no room, so one that evaporates slowly can pile up past a layer. A metal complex's saddle is raised as its reactants are, and any other by the mean of its two sides. There are no hydrogen bonds between unlike species, so NH3 and H2O are hindered too much. In 5678 of our rev-vdW-DF2 calculations of a fragment or a saddle in a layer of another, made after this rule was chosen, the mean rise was 0.52 eV, and 0.80 eV by this rule, whose mean error was 0.50 eV (77% of the rises' mean size). 40% of those layers were of O, CO, Cl or F, and 75% on pure metals. A full layer can jam, since a step's products need their whole size in it, which can give a false lack of growth. Growth can be very sensitive to those sizes: making one residue 7% smaller cut one cycle's a hundredfold, and giving fragments that differ only in H their own sizes, in place of one, moved some onsets by over 200 K, in several functionals alike. The model also assumes that H crowds only H, that bare metal atoms crowd only each other, that a co-reactant's own O, N, halogen, Si, B, Al or Zn species crowd only each other (but for O beside a halide or oxide precursor), and that all the rest crowd each other. In DFT's layers those groups do crowd each other. The assumption stands in for a real layer's defects and for reactions on top of it, so the groups' amounts can add up to more than a real face holds. One further run has a single group."}, "checks_against_measurements": ["This model missed our pass mark against published processes (70% of each outcome right, and temperatures within 50 K, better than guessing their median and 75% in order). So did an earlier version, whose cases guided its changes. It ran at its own doses, on flat faces, and is fitted to no case, but wasn't built blind to any. Growth counted, self-limited or not, at any temperature that the paper tried, unless one foreign solid stayed favoured. The figures are rev-vdW-DF2's. Its new cases are too few for a pass. Of 6 processes that grew the metal, it grew it in 3, but all of those are just old cases with one more dose. In 6 that grew an oxide or a nitride, it grew no metal, but nothing else either. For 7 precursors, its temperatures of decomposition were a mean 219 K from the published ones (42% of the absolute temperature; +162 K with its sign), or 120 K (23%; +40 K) if their carbon can become graphite, against 85 K for guessing their median. Many of the published ones are only upper bounds, and one is disputed. On the old cases, which are no test of the changes, it grew the metal in 19 of the 24 that did (RPBE in 4, and rev-vdW-DF2 in 2 if every adsorbate crowds every other), and wrongly in 3 of the 11 that didn't. It was off by 78 K (16%; +58 K) in 18 lowest reported temperatures of growth, against 47 K for guessing, and by 267 K (50%; +255 K) in 8 of decomposition, or 126 K (24%; +37 K) with graphite, against 86 K. Temperatures outside 50 to 650 °C count as those ends, and without graphite 9 of the 15 precursors didn't decompose below 650 °C. Most of the processes that grew the metal burn the ligands of Ru, Rh or Ir, and none confirms the model's growth from a chloride, or of a silicide or an aluminide.", "Against the tabulated enthalpies of 26 whole reactions of 12 precursors (halides, carbonyls and RuO₄), for each molecule of precursor, the mean absolute error was 1.57 eV (47% of the mean size) in rev-vdW-DF2, 1.59 (47%) in r²SCAN+rVV10, 1.94 (57%) in optB88-vdW and 1.76 (52%) in RPBE. Every one was too far uphill in every method, so the methods' spread doesn't show this error. VASP repeated three of them in all but RPBE, and was a further 0.05 to 0.36 eV uphill (2% to 13% of the error). In rev-vdW-DF2, 93 differences between them of over 0.3 eV (5.1 on average) were 15% off, and 95% had the right sign. So rev-vdW-DF2 missed our pass mark (0.5 eV and 15%). For 3 that burn two precursors' ligands, the mean absolute error was 5.53 eV (8.9% of the mean size) in rev-vdW-DF2, 4.46 (7.1%) in r²SCAN+rVV10, 5.67 (9.1%) in optB88-vdW and 4.88 (7.8%) in RPBE. So rev-vdW-DF2 missed our pass mark (the same).", "Against 15 barriers of small molecules on Ru, Rh, Ir and NiAl, derived from measurements (three are those of functionals that match molecular beams, one of them RPBE), the mean absolute error was 0.41 eV (46% of the mean size) in rev-vdW-DF2, 0.50 (55%) in r²SCAN+rVV10, 0.35 (39%) in optB88-vdW and 0.16 (18%) in RPBE. On average rev-vdW-DF2 put the 7 from the gas 0.56 eV (77%) too low, the 5 splittings on the surface 0.29 eV (31%) too low and the 3 recombinations 0.28 eV (22%) too high. In rev-vdW-DF2, 29 differences between them of over 0.2 eV (0.87 on average) were 58% off, and 86% had the right sign. So rev-vdW-DF2 missed our pass mark (0.2 eV and 25%, with differences under 50% off and 85% right in sign). RPBE met it. Trends between faces are barely tested. No measured case had a halogen, a precursor or a large ligand, or was on Mo or a silicide.", "Against 9 binding energies of H, O and small molecules on Ru, Rh and Ir, derived from measurements, the mean absolute error was 0.33 eV (29% of the mean size) in rev-vdW-DF2, 0.49 (43%) in r²SCAN+rVV10, 0.33 (29%) in optB88-vdW and 0.29 (25%) in RPBE. In rev-vdW-DF2, all of them were too strong. RPBE's error is mostly that of NH₃ and two alkanes, which it binds too weakly or not at all. In rev-vdW-DF2, 7 differences between them of over 0.2 eV (0.61 on average) were 25% off, and 100% had the right sign. So rev-vdW-DF2 missed our pass mark (0.2 eV and 25%, with differences under 50% off and 85% right in sign). Trends between faces are barely tested. No measured case had a halogen, a precursor or a large ligand, or was on Mo or a compound."], "this_network": {"fragments": 37, "steps": {"with a saddle": 39, "with no saddle on their lowest proposed path": 4, "with an estimated top": 5, "dropped, since a fragment of theirs falls apart by itself": 2, "left out for want of a value": 1}, "layers": 5, "left_out": ["AlI* + H* → Al* + HI*"]}, "how_steps_are_given": "Each functional's list is the reaction energy and the barrier (electronic, in eV), and log10 of the rate constant per second at 200, 300 and 400 °C. All are for the bare face, and count from reactants that lie apart, so crowding changes them. A rate is the constant times each reactant's coverage, and a landing's is for one site at its dose's pressure. The bonds and the prefactor are rev-vdW-DF2's, and the prefactor goes with the electronic barrier at 300 °C. The lists of fastest steps rank only scissions, chosen transfers and desorption, and not additions or most other reverse steps, which may be faster.", "cycle": {"simulation": "rev-vdW-DF2's at 400 °C", "outcome": "etching; a dose converts or removes nearly all of the main solid within reach, so the amounts may depend on that assumed depth", "route": "A closed route for one unit of film, which doesn't run at any useful rate. It's pieced together from the commonest steps in any of that simulation's cycles, with a preference for taking up a co-reactant and for ordinary by-products.", "net": {"reaction": "TiBr4(g) + 5/2 [AlI3]2(g) + 7/2 H2(g) → TiAl(s) + 4 AlBrI2(g) + 7 HI(g)", "electronic energy, and free energy at 200, 300 and 400 °C with each gas at 1 bar, in eV": {"rev-vdW-DF2": [8.93, 5.43, 4.77, 4.13], "r²SCAN+rVV10": [9.55, 6.05, 5.39, 4.75], "optB88-vdW": [9.47, 5.97, 5.31, 4.67], "RPBE": [7.91, 4.4, 3.75, 3.11]}, "agreement": "The functionals agree on the sign at 300 °C, where they differ by up to 1.64 eV, or 34% of its mean size.", "by_other_methods": {"about": "Enthalpy at 298 K, partly from measurement. The gases and the solid's free atoms are in each method, in Gaussians, with rev-vdW-DF2's vibrations. The atoms condense by their elements' measured enthalpies of sublimation (CRC Handbook, 2000), and a compound forms from its elements in rev-vdW-DF2. It has no spin–orbit coupling, whose lowering of a heavy atom would put deposition further downhill. No rate or simulation uses it. Against the tabulated enthalpies of 12 reductions of gaseous halides and oxides by H₂, the mean absolute error was 0.46 eV (20% of the mean size) in ωB97M-V, 0.55 (23%) in ωB97M(2) and 0.35 (15%) in CCSD(T). So ωB97M-V missed our pass mark (0.5 eV and 15%). On the 26 reactions by which the slabs' methods were checked, the mean absolute error was 0.72 eV (21% of the mean size) in ωB97M-V, 0.85 (25%) in ωB97M(2) and 0.32 (9.4%) in CCSD(T). On the 3 that burn ligands, the mean absolute error was 1.68 eV (2.7% of the mean size) in ωB97M-V, 1.68 (2.7%) in ωB97M(2) and 0.32 (2.1%) in CCSD(T) (on the 1 that gave a value). No scored case had Rh or Ir.", "enthalpy_at_25_°C_eV": {"CCSD(T)": 8.67, "ωB97M-V": 7.88, "ωB97M(2)": 8.72}}}, "doses": [{"dose": "TiBr4", "sum": "TiBr4(g) → TiBr4*", "steps": [{"step": "TiBr4(g) → TiBr4*", "rev-vdW-DF2": [-2.39, 0.0, 3.6, 3.6, 3.5], "r²SCAN+rVV10": [-2.56, 0.0, 3.6, 3.6, 3.5], "optB88-vdW": [-2.42, 0.0, 3.6, 3.6, 3.5], "RPBE": [-1.18, 0.0, 3.6, 3.6, 3.5]}]}, {"dose": "AlI3", "sum": "TiBr4* + 5/2 [AlI3]2(g) → TiAl(s) + 4 AlBrI2(g) + 7 I*", "steps": [{"step": "[AlI3]2(g) → 2 AlI2* + 2 I*", "times": "5/2", "note": "No minimum was found for AlI3*, whose pieces stand for it.", "rev-vdW-DF2": [-3.71, 0.0, 3.1, 1.4, 0.2], "r²SCAN+rVV10": [-3.8, 0.0, 4.0, 2.5, 1.1], "optB88-vdW": [-3.62, 0.0, 3.4, 1.7, 0.4], "RPBE": [-2.27, 0.0, -0.9, -1.9, -2.6]}, {"step": "TiBr4* + AlI2* → TiBr3* + AlBrI2*", "note": "In DFT further bonds parted beyond its top.", "rev-vdW-DF2": [0.25, 0.28, 9.8, 10.3, 10.7], "r²SCAN+rVV10": [0.3, 0.32, 9.4, 10.0, 10.4], "optB88-vdW": [0.26, 0.27, 10.0, 10.4, 10.8], "RPBE": [0.16, 0.42, 8.3, 9.1, 9.6], "bonds_at_the_saddle": "Ti–Br 3.59 Å, Br–Al 2.44 Å", "log10_prefactor": 12.8}, {"step": "TiBr3* → TiBr2* + Br*", "rev-vdW-DF2": [0.26, 0.35, 8.8, 9.4, 9.9], "r²SCAN+rVV10": [0.3, 0.4, 8.2, 9.0, 9.5], "optB88-vdW": [0.25, 0.32, 9.1, 9.7, 10.1], "RPBE": [0.16, 0.23, 10.1, 10.5, 10.8], "bonds_at_the_saddle": "Ti–Br 4.32 Å", "log10_prefactor": 12.5}, {"step": "TiBr2* → TiBr* + Br*", "rev-vdW-DF2": [0.72, 0.82, 3.6, 5.2, 6.3], "r²SCAN+rVV10": [0.85, 0.96, 2.2, 3.9, 5.2], "optB88-vdW": [0.72, 0.8, 3.9, 5.3, 6.4], "RPBE": [0.69, 0.77, 4.2, 5.6, 6.7], "bonds_at_the_saddle": "Ti–Br 4.21 Å", "log10_prefactor": 12.4}, {"step": "AlI2* → AlI* + I*", "rev-vdW-DF2": [0.17, 0.22, 10.1, 10.5, 10.8], "r²SCAN+rVV10": [0.19, 0.25, 9.7, 10.2, 10.5], "optB88-vdW": [0.16, 0.21, 10.1, 10.5, 10.8], "RPBE": [0.13, 0.24, 9.9, 10.3, 10.6], "bonds_at_the_saddle": "Al–I 3.24 Å", "log10_prefactor": 12.4}, {"step": "TiBr* → Ti* + Br*", "rev-vdW-DF2": [0.86, 0.9, 2.6, 4.3, 5.5], "r²SCAN+rVV10": [0.97, 1.01, 3.3, 4.7], "optB88-vdW": [0.87, 0.88, 2.8, 4.5, 5.6], "RPBE": [0.9, 0.9, 3.0, 4.6, 5.7], "bonds_at_the_saddle": "Ti–Br 4.16 Å", "log10_prefactor": 12.2}, {"step": "AlI2* + Br* → AlBrI2*", "times": "3", "rev-vdW-DF2": [-0.02, 0.05, 11.7, 11.8, 11.8], "r²SCAN+rVV10": [-0.03, 0.06, 11.6, 11.7, 11.8], "optB88-vdW": [-0.02, 0.05, 11.7, 11.8, 11.9], "RPBE": [0.06, 0.13, 10.8, 11.1, 11.3], "bonds_at_the_saddle": "Al–Br 3.08 Å", "log10_prefactor": 12.3}, {"step": "AlBrI2* → AlBrI2(g)", "times": "4", "rev-vdW-DF2": [2.26, 2.26, -5.8, -1.8, 1.0], "r²SCAN+rVV10": [2.37, 2.37, -6.9, -2.7, 0.2], "optB88-vdW": [2.23, 2.23, -5.5, 1.2], "RPBE": [1.3, 1.3, 4.4, 6.6, 8.1], "log10_prefactor": 18.1}, {"step": "AlI* → Al* + I*", "rev-vdW-DF2": [0.74, 0.77, 4.5, 5.9, 6.9], "r²SCAN+rVV10": [0.89, 0.95, 2.6, 4.3, 5.6], "optB88-vdW": [0.74, 0.77, 4.4, 5.9, 6.9], "RPBE": [0.85, 0.85, 3.9, 5.4, 6.5], "bonds_at_the_saddle": "Al–I 3.29 Å", "log10_prefactor": 12.7}, {"step": "Ti* → Ti(s)", "reaction_energy_eV": {"rev-vdW-DF2": -0.58, "r²SCAN+rVV10": -0.61, "optB88-vdW": -0.57, "RPBE": -0.46}}, {"step": "Ti(s) + Al* → TiAl(s)", "reaction_energy_eV": {"rev-vdW-DF2": -1.06, "r²SCAN+rVV10": -1.22, "optB88-vdW": -1.03, "RPBE": -1.1}}]}, {"dose": "H2", "sum": "7/2 H2(g) + 7 I* → 7 HI(g)", "steps": [{"step": "H2(g) → H2*", "times": "7/2", "rev-vdW-DF2": [-0.05, 0.0, 5.8, 5.7, 5.7], "r²SCAN+rVV10": [-0.04, 0.0, 5.8, 5.7, 5.7], "optB88-vdW": [-0.06, 0.0, 5.8, 5.7, 5.7], "RPBE": [0.0, 0.0, 5.8, 5.7, 5.7]}, {"step": "H2* → 2 H*", "times": "7/2", "rev-vdW-DF2": [-1.09, 0.55, 4.8, 5.8, 6.5], "r²SCAN+rVV10": [-1.23, 0.55, 4.8, 5.8, 6.5], "optB88-vdW": [-1.04, 0.57, 4.6, 5.6, 6.3], "RPBE": [-0.81, 0.66, 3.6, 4.8, 5.6], "bonds_at_the_saddle": "H–H 0.78 Å", "log10_prefactor": 10.6}, {"step": "H* + I* → HI*", "times": "7", "note": "Its top isn't a converged saddle, but is held where a learned potential's was.", "rev-vdW-DF2": [1.74, 1.81, 0.9], "r²SCAN+rVV10": [1.87, 1.92, -6.0, -2.4, 0.1], "optB88-vdW": [1.74, 1.82, -5.0, -1.6, 0.8], "RPBE": [1.58, 1.6, -2.8, 0.3, 2.4], "log10_prefactor": 14.4}, {"step": "HI* → HI(g)", "times": "7", "rev-vdW-DF2": [0.29, 0.29, 11.8, 12.2, 12.4], "r²SCAN+rVV10": [0.27, 0.27, 12.0, 12.3, 12.6], "optB88-vdW": [0.33, 0.33, 11.4, 11.8, 12.1], "RPBE": [-0.02, 0.0, 13.0, 13.1, 13.1], "log10_prefactor": 14.7}]}]}, "competing_reactions": {"fastest_steps_of_each_reactant_and_ligand": {"TiBr4*": [{"step": "TiBr4* + Al* → TiBr3* + AlBr*", "rev-vdW-DF2": [-0.52, 0.08, 11.6, 11.8, 11.9], "r²SCAN+rVV10": [-0.61, 0.11, 11.4, 11.6, 11.7], "optB88-vdW": [-0.52, 0.1, 11.4, 11.6, 11.8], "RPBE": [-0.79, 0.14, 11.0, 11.2, 11.4], "bonds_at_the_saddle": "Ti–Br 2.78 Å, Br–Al 2.83 Å", "log10_prefactor": 12.5}, {"step": "TiBr4* + AlI2* → TiBr3* + AlBrI2*", "values": "as above"}, {"step": "TiBr4* → TiBr3* + Br*", "rev-vdW-DF2": [0.27, 0.38, 9.0, 9.7, 10.2], "r²SCAN+rVV10": [0.34, 0.44, 8.4, 9.2, 9.8], "optB88-vdW": [0.27, 0.37, 9.1, 9.8, 10.3], "RPBE": [0.1, 0.29, 9.9, 10.5, 10.9], "bonds_at_the_saddle": "Ti–Br 4.35 Å", "log10_prefactor": 13.0}, {"step": "TiBr4* → TiBr4(g)", "rev-vdW-DF2": [2.39, 2.39, -7.3, -3.0, -0.1], "r²SCAN+rVV10": [2.56, 2.56, -9.1, -4.5, -1.3], "optB88-vdW": [2.42, 2.42, -7.6, -3.3, -0.3], "RPBE": [1.18, 1.18, 5.6, 7.6, 9.0], "log10_prefactor": 18.0}], "H2*": [{"step": "H2* → H2(g)", "rev-vdW-DF2": [0.05, 0.05, 11.7, 11.6, 11.5], "r²SCAN+rVV10": [0.04, 0.04, 11.8, 11.7, 11.6], "optB88-vdW": [0.06, 0.06, 11.6, 11.5, 11.5], "RPBE": [0.0, 0.0, 12.2, 12.0, 11.9], "log10_prefactor": 12.0}, {"step": "H2* → 2 H*", "values": "as above"}, {"step": "H2* + Br* → HBr* + H*", "note": "Its top isn't a converged saddle, but is held where a learned potential's was.", "rev-vdW-DF2": [0.63, 1.51, -5.1, -2.3, -0.4], "r²SCAN+rVV10": [0.6, 1.56, -5.6, -2.8, -0.8], "optB88-vdW": [0.7, 1.52, -5.2, -2.4, -0.5], "RPBE": [0.72, 1.45, -4.5, -1.8, 0.0], "log10_prefactor": 10.9}]}, "the_precursor_alone": {"about": "One dose and purge of the precursor on the clean face at 400 °C, in rev-vdW-DF2's simulation.", "gases_given_off_less_taken_up_per_nm2": {"TiBr3(g)": 54, "TiBr4(g)": -46, "AlBr3(g)": 7.4, "AlBr(g)": 0.12}, "one_of_its_routes": "1/6 TiAl(s) + TiBr4(g) → 1/6 AlBr3(g) + 7/6 TiBr3(g)", "steps": [{"step": "TiBr4(g) → TiBr4*", "values": "as above"}, {"step": "TiBr4* → TiBr3* + Br*", "values": "as above"}, {"step": "TiBr3* → TiBr3(g)", "times": "7/6", "rev-vdW-DF2": [2.85, 2.85, -11.7, -6.6, -3.1], "r²SCAN+rVV10": [2.78, 2.78, -11.1, -6.1, -2.6], "optB88-vdW": [2.82, 2.82, -11.5, -6.4, -2.9], "RPBE": [1.8, 1.8, -0.6, 2.5, 4.7], "log10_prefactor": 18.4}, {"step": "TiAl(s) → Ti(s) + Al*", "times": "1/6", "reaction_energy_eV": {"rev-vdW-DF2": 1.06, "r²SCAN+rVV10": 1.22, "optB88-vdW": 1.03, "RPBE": 1.1}}, {"step": "Ti(s) → Ti*", "times": "1/6", "reaction_energy_eV": {"rev-vdW-DF2": 0.58, "r²SCAN+rVV10": 0.61, "optB88-vdW": 0.57, "RPBE": 0.46}}, {"step": "Al* + Br* → AlBr*", "times": "1/6", "rev-vdW-DF2": [-0.79, 0.08, 11.3, 11.4, 11.5], "r²SCAN+rVV10": [-0.95, 0.09, 11.1, 11.3, 11.4], "optB88-vdW": [-0.79, 0.07, 11.3, 11.5, 11.6], "RPBE": [-0.89, 0.09, 11.2, 11.3, 11.5], "bonds_at_the_saddle": "Al–Br 3.62 Å", "log10_prefactor": 12.1}, {"step": "AlBr* + Br* → AlBr2*", "times": "1/6", "rev-vdW-DF2": [-0.22, 0.08, 11.4, 11.6, 11.7], "r²SCAN+rVV10": [-0.24, 0.09, 11.3, 11.5, 11.6], "optB88-vdW": [-0.21, 0.07, 11.5, 11.6, 11.7], "RPBE": [-0.18, 0.11, 11.1, 11.3, 11.4], "bonds_at_the_saddle": "Al–Br 3.27 Å", "log10_prefactor": 12.2}, {"step": "AlBr2* + Br* → AlBr3*", "times": "1/6", "rev-vdW-DF2": [-0.03, 0.05, 11.7, 11.8, 11.8], "r²SCAN+rVV10": [-0.06, 0.05, 11.7, 11.8, 11.8], "optB88-vdW": [-0.03, 0.04, 11.7, 11.8, 11.9], "RPBE": [0.03, 0.12, 10.9, 11.1, 11.3], "bonds_at_the_saddle": "Al–Br 3.06 Å", "log10_prefactor": 12.2}, {"step": "AlBr3* → AlBr3(g)", "times": "1/6", "rev-vdW-DF2": [2.12, 2.12, -5.0, -1.3, 1.3], "r²SCAN+rVV10": [2.23, 2.23, -6.2, -2.3, 0.5], "optB88-vdW": [2.1, 2.1, -4.8, -1.1, 1.4], "RPBE": [1.25, 1.25, 4.2, 6.3, 7.8], "log10_prefactor": 17.3}, {"step": "Ti* + Br* → TiBr*", "times": "1/6", "rev-vdW-DF2": [-0.86, 0.04, 11.9, 11.9, 12.0], "r²SCAN+rVV10": [-0.97, 0.04, 11.8, 11.9, 12.0], "optB88-vdW": [-0.87, 0.01, 12.1, 12.1, 12.2], "RPBE": [-0.9, 0.0, 12.6, 12.5, 12.5], "bonds_at_the_saddle": "Ti–Br 4.16 Å", "log10_prefactor": 12.3}, {"step": "TiBr* + Br* → TiBr2*", "times": "1/6", "rev-vdW-DF2": [-0.72, 0.1, 11.1, 11.3, 11.4], "r²SCAN+rVV10": [-0.85, 0.11, 11.0, 11.2, 11.3], "optB88-vdW": [-0.72, 0.08, 11.3, 11.4, 11.6], "RPBE": [-0.69, 0.08, 11.3, 11.4, 11.6], "bonds_at_the_saddle": "Ti–Br 4.21 Å", "log10_prefactor": 12.2}, {"step": "TiBr2* + Br* → TiBr3*", "times": "1/6", "rev-vdW-DF2": [-0.26, 0.09, 11.2, 11.3, 11.5], "r²SCAN+rVV10": [-0.3, 0.1, 11.1, 11.3, 11.4], "optB88-vdW": [-0.25, 0.06, 11.5, 11.6, 11.7], "RPBE": [-0.16, 0.06, 11.5, 11.6, 11.7], "bonds_at_the_saddle": "Ti–Br 4.32 Å", "log10_prefactor": 12.2}]}, "by_thermodynamics": {"about": "Each reactant's most favourable overall reaction by itself or with the film, whatever its rate, among the calculated solids and this network's gases, by rev-vdW-DF2's free energy at 300 °C.", "TiBr4": "none", "AlI3": {"reaction": "5/2 TiAl(s) + AlI3(g) → 7/4 TiAl2(s) + 3/4 TiI4(g)", "electronic energy, and free energy at 200, 300 and 400 °C with each gas at 1 bar, in eV": {"rev-vdW-DF2": [-0.89, -0.61, -0.55, -0.5], "r²SCAN+rVV10": [-0.98, -0.7, -0.65, -0.6], "optB88-vdW": [-0.83, -0.56, -0.5, -0.45], "RPBE": [-0.82, -0.54, -0.49, -0.44]}, "agreement": "The functionals agree on the sign at 300 °C, where they differ by up to 0.16 eV, or 29% of its mean size."}, "H2": {"reaction": "2 TiAl(s) + H2(g) → TiAl2(s) + TiH2(s)", "electronic energy, and free energy at 200, 300 and 400 °C with each gas at 1 bar, in eV": {"rev-vdW-DF2": [-1.23, -0.45, -0.31, -0.16], "r²SCAN+rVV10": [-1.34, -0.57, -0.42, -0.27], "optB88-vdW": [-1.23, -0.45, -0.31, -0.16], "RPBE": [-0.86, -0.08, 0.07, 0.22]}, "agreement": "The functionals disagree on the sign at 300 °C, where they differ by up to 0.49 eV, or 177% of its mean size."}}, "decomposition_in_the_gas": {"method": "Single points in Gaussian bases in our DFT code, on PBE0-D3(BJ) structures, for the single steps that a search with the learned potential OrbMol-v2 found likeliest. Saddles have transition-state theory's rates, and bonds that break without one a ceiling, from rejoining at every collision. The rates are for 10 Pa of the vapour in 100 Pa of N2, and are forward ones alone, so less is lost where the products rejoin. Surfaces, chains and routes of several steps aren't counted, and can be far faster. Against 5 measured rates of silanes' and aluminium alkyls' eliminations at high pressure, the rates were off by a mean factor of 18.1 in ωB97M-V, 19.8 in PBE0-D3(BJ) and 86.0 in r²SCAN-D4. As free-energy barriers, in ωB97M-V, 8 differences between them of over 0.2 eV (0.68 on average) were 29% off, and 100% had the right sign. So ωB97M-V missed our pass mark (tenfold, with differences under 50% off and 85% right in sign). No transition metal's rate was checked, nor the slowing at low pressure. These rates aren't in the simulation.", "TiBr4": {"fastest_at_400_°C": "TiBr4 → TiBr3 + Br", "doubts": ["Some of these results are doubtful; see the notes after them."], "log10 of a ceiling on the calculated channels' forward rate per second at 200, 300 and 400 °C": {"ωB97M-V": [-13.8, -9.1, -5.9], "PBE0-D3(BJ)": [-16.9, -11.6, -7.9], "r²SCAN-D4": [-20.5, -14.4, -10.3], "ωB97M(2)": [-18.9, -13.2, -9.3], "CCSD(T)": [-18.2, -12.6, -8.8]}, "notes_on_the_results": {"doubts": ["ωB97M-V's energy of TiBr4 → TiBr3 + Br is 44 kJ/mol below CCSD(T)'s 334 (both electronic), so the main value is unsure."]}}, "AlI3": {"fastest_at_400_°C": "AlI3 → AlI2 + I", "log10 of a ceiling on the calculated channels' forward rate per second at 200, 300 and 400 °C": {"ωB97M-V": [-21.0, -15.3, -11.3], "PBE0-D3(BJ)": [-20.9, -15.2, -11.2], "r²SCAN-D4": [-20.4, -14.8, -10.9], "ωB97M(2)": [-22.0, -16.1, -12.0], "CCSD(T)": [-21.9, -16.1, -12.0]}, "notes_on_the_results": {"doubts": ["The splitting of Al2I6 isn't counted as decomposition. In ωB97M-V, 14.1% of the formula units in 10 Pa are single AlI3 at 100 °C, and 100% at 400 °C. The total lacks their reactions with each other, and the oligomers' own channels."]}}, "H2": {"fastest_at_400_°C": "H2 → 2 H", "log10 of a ceiling on the calculated channels' forward rate per second at 200, 300 and 400 °C": {"ωB97M-V": [-39.8, -31.6, -25.8], "PBE0-D3(BJ)": [-38.0, -30.1, -24.5], "r²SCAN-D4": [-39.4, -31.3, -25.6], "ωB97M(2)": [-39.8, -31.6, -25.8], "CCSD(T)": [-40.2, -31.9, -26.1]}}}}, "simulated_growth": {"about": "Simulated every 25 °C. Growth is the metal's atoms a nm² in the last cycle, and counts from 0.15. It's unlimited, as in chemical vapour deposition, if it's over 30 or if a dose of the precursor by itself still deposits over a quarter as much after 200 to 1,900 s of it, on the shared steps, which lack any traps or routes that this cycle's add. That deposit may then still be changing, by tenfold or more. What one reactant deposits otherwise is named at about that share, and etching is a net loss of the metal. Such rates assume an endless supply of gas. Self-limited growth needn't be saturated, since the cycle may clear the residues that stop a reactant by itself. A window is where growth is self-limited, the metal's share of the deposit is within 9 at.% of the film's, the precursor doesn't go on depositing with its residues, and no foreign solid is named. One is named only if it's favoured at the end of every dose (in unlimited growth, of the precursor's), among the elements and the incomplete set of compounds, nearly all binary, that were calculated. The face also has to hold over one atom a nm² of each of its foreign elements, even if only in whole ligands, so a solid may be favoured within a window too. Of several, the one that gains most for each of its atoms is named, though another may be more stable. All four functionals put every checked deposition from a halide, a carbonyl or RuO4 too far uphill, by about half of its enthalpy's mean size, so a lack of growth, or etching, may be false even where they agree.", "doubt": "TiBr3 leaves as fast as its vapour pressure in the model allows at 200 to 275 °C in r²SCAN+rVV10; 200 to 250 °C in optB88-vdW. That rate is an upper bound, and the pressure can be several powers of ten off, so any etching, onset or end of growth there is unsure. In rev-vdW-DF2 at 300 to 400 °C a dose converts or removes nearly all of the main solid in the one layer within reach, so with a deeper reach it might go on. Near or below the simulated amounts of I*, DFT's layers rebuild the face or react, so their saturation is unsure, and a real face may go on reacting.", "rev-vdW-DF2": {"outcomes": {"50 °C": "no growth of TiAl", "75 to 125 °C": "no growth of TiAl, with solid TiH2 favoured", "150 to 200 °C": "no growth of TiAl", "225 to 275 °C": "etching", "300 to 650 °C": "etching; a dose converts or removes nearly all of the main solid within reach, so the amounts may depend on that assumed depth"}, "°C": [100, 150, 200, 250, 300, 350, 400], "Ti in a cycle": [0, -0.021, -0.13, -0.5, -1.7, -7.5, -7.5], "Al in a cycle": [0, -0.021, -0.13, -0.5, -1.7, -7.5, -7.5], "Ti from the precursor alone": [0, -0.1, -0.099, "etches all within reach", "etches all within reach", "etches all within reach", "etches all within reach"], "at_200_°C_where_the_cycles_give_no_growth": {"left_on_each_nm2": {"H*": 4.7, "TiI2*": 1.1, "TiI3*": 1.0, "AlI*": 0.92}}}, "r²SCAN+rVV10": {"outcomes": {"50 °C": "no growth of TiAl, with solid Ti7Br16 favoured", "75 to 175 °C": "no growth of TiAl, with solid TiH2 favoured", "200 °C": "no growth of TiAl", "225 to 250 °C": "etching", "275 to 650 °C": "etching; a dose converts or removes nearly all of the main solid within reach, so the amounts may depend on that assumed depth"}, "°C": [100, 150, 200, 250, 300, 350, 400], "Ti in a cycle": [0, 0, -0.052, -1.2, -7.5, -7.5, -7.5], "Al in a cycle": [0, 0, -0.052, -1.2, -7.5, -7.5, -7.5], "Ti from the precursor alone": [0, 0, -0.057, "etches all within reach", "etches all within reach", "etches all within reach", "etches all within reach"], "at_200_°C_where_the_cycles_give_no_growth": {"left_on_each_nm2": {"H*": 5.1, "AlI*": 3.2, "TiBr2*": 2.6, "AlI2*": 0.97}}}, "optB88-vdW": {"outcomes": {"50 °C": "no growth of TiAl", "75 to 100 °C": "no growth of TiAl, with solid TiH2 favoured", "125 to 175 °C": "no growth of TiAl", "200 to 275 °C": "etching", "300 to 650 °C": "etching; a dose converts or removes nearly all of the main solid within reach, so the amounts may depend on that assumed depth"}, "°C": [100, 150, 200, 250, 300, 350, 400], "Ti in a cycle": [0, -0.042, -0.28, -0.88, -5.7, -7.5, -7.5], "Al in a cycle": [0, -0.042, -0.28, -0.88, -5.7, -7.5, -7.5], "Ti from the precursor alone": [0, -0.1, -0.011, "etches all within reach", "etches all within reach", "etches all within reach", "etches all within reach"], "at_175_°C_where_the_cycles_give_no_growth": {"left_on_each_nm2": {"H*": 4.5, "AlI*": 1.8, "TiBr2*": 0.95, "TiI2*": 0.93}}}, "RPBE": {"outcomes": {"50 to 75 °C": "no growth of TiAl", "100 to 175 °C": "etching", "200 to 650 °C": "etching; a dose converts or removes nearly all of the main solid within reach, so the amounts may depend on that assumed depth"}, "°C": [100, 150, 200, 250, 300, 350, 400], "Ti in a cycle": [-0.17, -0.94, -4.6, -7.5, -7.5, -7.5, -7.5], "Al in a cycle": [-0.17, -0.94, -4.6, -7.5, -7.5, -7.5, -7.5], "Ti from the precursor alone": [-0.049, "etches all within reach", "etches all within reach", "etches all within reach", "etches all within reach", "etches all within reach", "etches all within reach"], "at_75_°C_where_the_cycles_give_no_growth": {"left_on_each_nm2": {"AlI*": 5.0, "TiBr2*": 2.9, "AlI2*": 0.41, "TiI2*": 0.21}}}, "rev-vdW-DF2, if every adsorbate crowds every other": {"50 to 225 °C": "no growth of TiAl", "250 to 275 °C": "etching", "300 to 650 °C": "etching; a dose converts or removes nearly all of the main solid within reach, so the amounts may depend on that assumed depth"}, "rev-vdW-DF2, if a metal atom can join or leave the film with one halogen, as at a kink": {"50 to 125 °C": "no growth of TiAl", "150 to 175 °C": "no growth of TiAl; a dose converts or removes nearly all of the main solid within reach, so the amounts may depend on that assumed depth", "200 to 650 °C": "etching; a dose converts or removes nearly all of the main solid within reach, so the amounts may depend on that assumed depth"}}, "one_simulated_cycle": {"about": "Cycle 3 of rev-vdW-DF2's simulation at 400 °C, on each nm². Only the largest amounts are given.", "doses": [{"dose": "TiBr4", "gases_given_off_less_taken_up": {"TiBr3(g)": 54, "TiBr4(g)": -46, "AlBr3(g)": 7.4, "AlBr(g)": 0.12, "AlBr2I(g)": 0.018, "HBr(g)": 0.0096}, "change_in_solids": {"TiAl(s)": -7.5}}, {"dose": "AlI3", "gases_given_off_less_taken_up": {"AlI3(g)": -4.4, "AlI(g)": 2.9, "AlBrI2(g)": 1.4, "I2(g)": 0.4, "I(g)": 0.061, "AlBr2I(g)": 0.017}, "left_after_its_purge": {"I*": 6.5}, "change_in_solids": {}}, {"dose": "H2", "gases_given_off_less_taken_up": {"HI(g)": 6.4, "H2(g)": -3.2}, "left_after_its_purge": {}, "change_in_solids": {}}]}, "simulated_window_up_to_400_°C": {"rev-vdW-DF2": "none", "r²SCAN+rVV10": "none", "optB88-vdW": "none", "RPBE": "none", "agreement": "No functional has one.", "rev-vdW-DF2, if every adsorbate crowds every other": "none", "rev-vdW-DF2, if the steps whose tops weren't found have no barrier": "none", "rev-vdW-DF2, if a metal atom can join or leave the film with one halogen, as at a kink": "none"}}